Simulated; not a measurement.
{"series": "Interstitials at the 90° Shockley partial (single period) in Si", "what_changes": "the defect", "about": "These values are gathered from the members' own records, and the series may have further members that aren't given here. A pair of members is compared in the methods that have both. The methods disagree on it if two put it in opposite orders, each by more than any stated margin, and it's otherwise too close to tell if one is within that margin. Signs are counted likewise. A percentage is null where the mean size is within the margin. Agreement between methods doesn't show that they're right.", "quantities": [{"quantity": "the binding energy at the best place found, with the Fermi level at mid-gap unless a note says otherwise, in eV (positive for attraction)", "methods_and_checks": ["Plane-wave PAW DFT, on periodic arrays of dislocations 1 to 4 nm apart. r²SCAN relaxed the structures, and the other methods are single points. This kind of calculation missed its small check against measurements. In Si, r²SCAN binds neutral O 44% and neutral B 90% more strongly than measured, and neutral Au 53% more weakly, though measurements average over sites. A weaker check of sites, mostly against images of nitride alloys, passed with 9 of 10: in eight cases in GaN, AlN and diamond (four from one experiment) r²SCAN puts the solute on the observed side of the core, as its size alone would, and in GaN it picks the dislocation that gathers more Al, but not the one that gathers more Mg. Binding energies in other hosts, and the charge levels, are unchecked."], "members": [{"member": "H", "note": "Its charge is 0 at the core and +1 in the perfect crystal. Its record lists doubts.", "r²SCAN": 0.71, "HSE06": 0.62, "dielectric-dependent r²SCAN hybrid": 0.71}, {"member": "He", "note": "Its record lists doubts.", "r²SCAN": 0.39, "HSE06": 0.38, "dielectric-dependent r²SCAN hybrid": 0.39}, {"member": "Li", "note": "Its charge is +1 at the core and +1 in the perfect crystal. Its record lists doubts.", "r²SCAN": 0.32, "HSE06": 0.3, "dielectric-dependent r²SCAN hybrid": 0.32}, {"member": "Be", "note": "Its charge is 0 at the core and +1 in the perfect crystal. Its record lists doubts.", "r²SCAN": 1.11, "HSE06": 1.11, "dielectric-dependent r²SCAN hybrid": 1.15}, {"member": "B", "note": "Its charge is 0 at the core and +1 in the perfect crystal.", "r²SCAN": 2.1, "HSE06": 2.03, "dielectric-dependent r²SCAN hybrid": 2.2}, {"member": "C", "r²SCAN": 2.16, "HSE06": 2.12, "dielectric-dependent r²SCAN hybrid": 2.22}, {"member": "N", "r²SCAN": 2.25, "HSE06": 2.28, "dielectric-dependent r²SCAN hybrid": 2.3}, {"member": "O", "note": "Its record lists doubts.", "r²SCAN": 0.94, "HSE06": 0.93, "dielectric-dependent r²SCAN hybrid": 0.95}, {"member": "F", "note": "Its charge is +1 at the core and +1 in the perfect crystal. Its record lists doubts.", "r²SCAN": 0.83, "HSE06": 0.8, "dielectric-dependent r²SCAN hybrid": 0.83}, {"member": "Na", "note": "Its charge is +1 at the core and +1 in the perfect crystal. Its record lists doubts.", "r²SCAN": 1.34, "HSE06": 1.31, "dielectric-dependent r²SCAN hybrid": 1.34}, {"member": "Mg", "note": "Its charge is +1 at the core and +2 in the perfect crystal. Its record lists doubts.", "r²SCAN": 0.91, "HSE06": 0.83, "dielectric-dependent r²SCAN hybrid": 0.85}, {"member": "Al", "note": "Its charge is +1 at the core and +1 in the perfect crystal. Its record lists doubts.", "r²SCAN": 0.92, "HSE06": 1.01, "dielectric-dependent r²SCAN hybrid": 0.95}, {"member": "Si", "note": "Its charge is 0 at the core and +2 in the perfect crystal. Its record lists doubts.", "r²SCAN": 2.03, "HSE06": 1.99, "dielectric-dependent r²SCAN hybrid": 2.09}, {"member": "S", "note": "Its record lists doubts.", "r²SCAN": 1.93, "HSE06": 1.92, "dielectric-dependent r²SCAN hybrid": 1.98}, {"member": "Cl", "note": "Its charge is +1 at the core and +1 in the perfect crystal. Its record lists doubts.", "r²SCAN": 1.78, "HSE06": 1.76, "dielectric-dependent r²SCAN hybrid": 1.81}, {"member": "Ar", "note": "Its record lists doubts.", "r²SCAN": 3.04, "HSE06": 2.94, "dielectric-dependent r²SCAN hybrid": 3.07}, {"member": "K", "note": "Its charge is +1 at the core and +1 in the perfect crystal. Its record lists doubts.", "r²SCAN": 2.91, "HSE06": 2.83, "dielectric-dependent r²SCAN hybrid": 2.93}, {"member": "Ca", "note": "Its charge is +2 at the core and +2 in the perfect crystal. Its record lists doubts.", "r²SCAN": 2.1, "HSE06": 2.04, "dielectric-dependent r²SCAN hybrid": 2.11}, {"member": "Ti", "note": "Its charge is +1 at the core and +1 in the perfect crystal. Its record lists doubts.", "r²SCAN": 0.36, "HSE06": 0.36, "dielectric-dependent r²SCAN hybrid": 0.36}, {"member": "V", "note": "Its charge is +1 at the core and +1 in the perfect crystal. Its record lists doubts.", "r²SCAN": 0.34, "HSE06": 0.39, "dielectric-dependent r²SCAN hybrid": 0.37}, {"member": "Cr", "note": "Its charge is +1 at the core and +1 in the perfect crystal. Its record lists doubts.", "r²SCAN": 0.37, "HSE06": 0.47, "dielectric-dependent r²SCAN hybrid": 0.42}, {"member": "Mn", "note": "Its charge is +1 at the core and +1 in the perfect crystal. Its record lists doubts.", "r²SCAN": 0.45, "HSE06": 0.5, "dielectric-dependent r²SCAN hybrid": 0.49}, {"member": "Fe", "note": "Its charge is +1 at the core and +1 in the perfect crystal. Its record lists doubts.", "r²SCAN": 0.26, "HSE06": 0.26, "dielectric-dependent r²SCAN hybrid": 0.27}, {"member": "Co", "note": "Its charge is 0 at the core and +1 in the perfect crystal. Its record lists doubts.", "r²SCAN": 0.79, "HSE06": 0.11, "dielectric-dependent r²SCAN hybrid": 0.46}, {"member": "Ni", "note": "Its record lists doubts.", "r²SCAN": 0.66, "HSE06": 0.61, "dielectric-dependent r²SCAN hybrid": 0.66}, {"member": "Cu", "note": "Its charge is +1 at the core and +1 in the perfect crystal. Its record lists doubts.", "r²SCAN": 0.43, "HSE06": 0.39, "dielectric-dependent r²SCAN hybrid": 0.41}, {"member": "Zn", "note": "Its charge is 0 at the core and +1 in the perfect crystal. Its record lists doubts.", "r²SCAN": 0.99, "HSE06": 0.89, "dielectric-dependent r²SCAN hybrid": 1.02}, {"member": "Ga", "note": "Its charge is 0 at the core and +1 in the perfect crystal. Its record lists doubts.", "r²SCAN": 1.02, "HSE06": 0.97, "dielectric-dependent r²SCAN hybrid": 1.04}, {"member": "Ge", "note": "Its charge is 0 at the core and +2 in the perfect crystal. Its record lists doubts.", "r²SCAN": 2.07, "HSE06": 2.02, "dielectric-dependent r²SCAN hybrid": 2.13}, {"member": "As", "note": "Its record lists other doubts.", "r²SCAN": 2.64, "HSE06": 2.63, "dielectric-dependent r²SCAN hybrid": 2.72}, {"member": "Zr", "note": "Its charge is +1 at the core and +1 in the perfect crystal. Its record lists doubts.", "r²SCAN": 1.26, "HSE06": 1.25, "dielectric-dependent r²SCAN hybrid": 1.23}, {"member": "Mo", "note": "Its record lists doubts.", "r²SCAN": 0.58, "HSE06": 0.63, "dielectric-dependent r²SCAN hybrid": 0.6}, {"member": "Ru", "r²SCAN": 1.14, "HSE06": 1.14, "dielectric-dependent r²SCAN hybrid": 1.14}, {"member": "Pd", "note": "Its record lists doubts.", "r²SCAN": 0.85, "HSE06": 0.85, "dielectric-dependent r²SCAN hybrid": 0.86}, {"member": "Ag", "note": "Its charge is +1 at the core and +1 in the perfect crystal. Its record lists doubts.", "r²SCAN": 0.99, "HSE06": 1.0, "dielectric-dependent r²SCAN hybrid": 0.99}, {"member": "La", "note": "Its charge is +1 at the core and +1 in the perfect crystal. Its record lists doubts.", "r²SCAN": 2.8, "HSE06": 2.81, "dielectric-dependent r²SCAN hybrid": 2.91}, {"member": "Hf", "note": "Its charge is +1 at the core and +1 in the perfect crystal. Its record lists doubts.", "r²SCAN": 1.22, "HSE06": 1.29, "dielectric-dependent r²SCAN hybrid": 1.21}, {"member": "Ta", "note": "Its record lists doubts.", "r²SCAN": 0.88, "HSE06": 1.01, "dielectric-dependent r²SCAN hybrid": 0.93}, {"member": "W", "r²SCAN": 0.78, "HSE06": 0.87, "dielectric-dependent r²SCAN hybrid": 0.81}, {"member": "Pt", "note": "Its record lists doubts.", "r²SCAN": 1.2, "HSE06": 1.17, "dielectric-dependent r²SCAN hybrid": 1.21}, {"member": "Au", "note": "Its charge is +1 at the core and +1 in the perfect crystal. Its record lists doubts.", "r²SCAN": 1.5, "HSE06": 1.49, "dielectric-dependent r²SCAN hybrid": 1.49}], "agreement": {"margin": 0.03, "all methods": {"on_each_member's_sign": {"agree": 41, "disagree": 0}, "on_each_pair's_order": {"agree": 755, "disagree": 21, "too_close_to_tell": 44}}, "HSE06 against r²SCAN": {"on_each_member's_sign": {"agree": 41, "disagree": 0}, "on_each_pair's_order": {"agree": 758, "disagree": 21, "too_close_to_tell": 41}, "mean_difference": -0.0254, "mean_absolute_difference_as_percent_of_the_mean_size": 4.7, "mean_absolute_difference_in_changes_between_members_as_percent_of_their_mean_size": 10.5}, "dielectric-dependent r²SCAN hybrid against r²SCAN": {"on_each_member's_sign": {"agree": 41, "disagree": 0}, "on_each_pair's_order": {"agree": 781, "disagree": 3, "too_close_to_tell": 36}, "mean_difference": 0.0141, "mean_absolute_difference_as_percent_of_the_mean_size": 2.9, "mean_absolute_difference_in_changes_between_members_as_percent_of_their_mean_size": 6.0}}}]}